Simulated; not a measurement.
{"formula": "ErPt2Si2", "space_group": "P4/nmm", "property": "orbital make-up of the electronic states", "method": {"name": "r²SCAN, with Löwdin's projections of the states", "program": "our DFT code", "known_error": "In our tests on 61 crystals, our DFT code and VASP agreed within 0.05 eV on a centre and 1 point on a share nine times in ten, but another choice of orbitals often changes a share by 10 to 60% of itself, and typically moves a centre by 0.1 eV, or by 0.3 for an early metal's d and 0.7 for a metal's p."}, "notes": ["Our DFT code projects the states on free atoms' orbitals, made orthogonal by Löwdin's method, and our own script averages over energy, so counts and shares are approximate.", "A shell's centre is the mean energy of the middle 80% of its filled states, over all its element's atoms, and its marks are the means around their 10% and 90% points. Its count includes its share of the bonds, so a formally empty shell has one too.", "Energies are from the Fermi level, and states are counted down to −12 eV, or −17 for Er 5d and Si 3p. A shell may have gaps between its marks, so its centre is a mean and needn't be a level. Weight in a distant band can pull a mark far out, and the centre too.", "Densities of states are of both spins, and are converged to about 5%, except beside narrow peaks and in dips. Those at the Fermi level are averaged over about 0.1 eV, so beside a steep edge they take in its tail.", "The rest of the states lies in shells that aren't named, such as most elements' outer s, or in no orbital, as between the atoms. Most metals' empty p shells aren't projected on, so their neighbours' counts and shares take in part of that weight.", "The d shell of Er is wide enough to take in part of the neighbours' states, so its weight in the filled states and at the Fermi level can be too high.", "These states are calculated without spin–orbit coupling, which would split Pt 5d.", "The remaining notes are on the crystal's structure and ground state.", "Er is calculated as trivalent, with its 4f electrons held in the core, so their moment and levels are left out. Its PAW file is pslibrary's, regenerated with an added f projector that was set by agreement with VASP.", "The ground state's values with spin–orbit coupling are our DFT code's without it, plus the changes that VASP finds in r²SCAN, since our DFT code can't add it with our PAW files that hold 4f electrons in the core."], "structure": {"origin_choice": 2, "cell": {"a": 4.136, "c": 9.886}, "sites": [["Er", "2c", 0.25, 0.25, 0.2516], ["Pt", "2a", 0.75, 0.25, 0], ["Pt", "2c", 0.25, 0.25, 0.6258], ["Si", "2b", 0.75, 0.25, 0.5], ["Si", "2c", 0.25, 0.25, 0.865]], "relaxed_in": "r²SCAN", "starting_structure": "a calculated one from the Materials Project"}, "values": {"filled_shells": {"Er 5d": {"electrons_per_atom": 2.2, "centre_eV": -3.1, "lower_mark_eV": -8.5, "upper_mark_eV": -0.4}, "Pt 5d": {"electrons_per_atom": 8.9, "centre_eV": -4.71, "lower_mark_eV": -6.9, "upper_mark_eV": -2.3}, "Si 3p": {"electrons_per_atom": 2.9, "centre_eV": -4.5, "lower_mark_eV": -7.8, "upper_mark_eV": -0.9}}, "states_at_the_fermi_level_per_eV_per_atom": 0.43, "mean_states_per_eV_per_atom_in_ranges_from_the_fermi_level": {"−1.5 to 0 eV": 0.43, "−0.3 to 0 eV": 0.49, "0 to 0.3 eV": 0.41, "0 to 1.5 eV": 0.31}, "shares_at_the_fermi_level_percent": {"Pt 5d": 31, "Si 3p": 28, "Er 5d": 28, "the rest": 13}, "states_at_the_fermi_level_per_eV_per_atom_of_its_element": {"Er 5d": 0.6, "Pt 5d": 0.34, "Si 3p": 0.31}}, "ground_state": {"method": "r²SCAN", "program": "our DFT code", "energy_above_hull_meV_per_atom": 0, "magnetic_order_without_4f_moments": "none"}, "notes_on_the_results": {"notes": ["Within 1.5 eV of the Fermi level the density of states, per eV and atom and averaged over about 0.1 eV, is highest (0.53) at −0.25 eV. Within 1.5 eV of the Fermi level it is lowest (0.25) at +0.70 eV."]}, "run_times": {"this_property": ["Our DFT code, r²SCAN single point with density of states (10 atoms, 324 k-points, 1,792-point k-mesh for the density of states): 14 s on 16 vCPUs (AMD EPYC)."]}}